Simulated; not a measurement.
{"title": "On MgCl₂(10-14), one Mg atom takes 1 hfac in exchange for the surface's halide", "sort": "ligand exchange", "process": "A model of a step in thermal atomic layer etching. Materials and reagents are varied systematically, so this pair needn't be a known or workable etch.", "surface": "MgCl₂(10-14). The reacting atom is one of the top Mg atoms, chosen for its low coordination. It starts with 5 Cl as neighbours, of which no Cl is terminal.", "notation": "Each energy is that of its equation's right side less the left, so it's negative where energy is released. What isn't in square brackets is a gas. hfac is hexafluoroacetylacetonate.", "series": [{"series": "On chlorides, heavier halides and chlorinated surfaces, a metal atom takes 1 hfac in exchange for the surface's halide", "what_changes": "the surface", "here": "MgCl₂(10-14)"}, {"series": "On the (10-14) face of a dichloride of the CdCl₂ type, a metal atom takes 1 hfac in exchange for the surface's halide", "what_changes": "the compound", "here": "MgCl₂"}, {"series": "On MgCl₂(10-14), one Mg atom takes 1 of an anionic ligand in exchange for the surface's halide", "what_changes": "the ligand", "here": "hfac"}, {"series": "On MgCl₂(10-14), one Mg atom takes one hfac after another", "what_changes": "their number", "here": 1}], "method": {"slab": "The slab was cut from the crystal, at r²SCAN+rVV10's lattice, as a stoichiometric and nonpolar one whose ending the learned potential PET-MAD chose. Both its sides were relaxed in r²SCAN+rVV10 before its lowest atoms were held. For this record DFT relaxed all but the 18 held atoms of the slab's 72 (Mg₂₄Cl₄₈), in a periodic cell of 13.03 by 13.03 Å at 113° (1.56 nm²) that is 27.5 Å high.", "dft": "Plane-wave PAW DFT in our DFT code, with a cutoff of 570 eV (around which the plane waves fade out), the Γ point alone, Gaussian smearing of 0.02 eV and a dipole correction. Each gas is one molecule in a box, at the same cutoff. Structures were converged on r²SCAN+rVV10's own forces, to 0.03 eV/Å unless a doubt says otherwise, by our optimiser, in which a learned potential only chooses the next point. Each energy is then a single point with a search for lower electronic states, magnetic ones included. The values in HSE06-D3(BJ), rev-vdW-DF2, RPBE and ωB97M-V are such single points on r²SCAN+rVV10's structures, and not those methods' own minima or saddles. RPBE has no dispersion term, so can put a state that dispersion binds, as it does a large adsorbed molecule, far too high. VASP 6.6.1 repeated r²SCAN+rVV10's single points, with its own PAW datasets and a cutoff of 600 eV.", "search": "Each changed surface was searched with the potential PET-MAD-S 1.6, learned from r²SCAN without spin, with D3(BJ) added, in 144 to 480 relaxations from random starts, short hot dynamics, ligands placed anew and hops of anions. Only forms in which every ligand is whole and bonded to the reacting atom, and no other metal atom has moved by over 1.6 Å, were counted. Those counts include a deeper search, from new starts and with more moves of anions, for the surface without its Mg atom and 2 Cl. The vacancy was also searched without the limit on moves, which gained 0.1 eV at most. Molecules' shapes and spins were searched with the learned potential OrbMol-v2. DFT relaxed the lowest one or few of each, and its own lowest is given. A lower form may exist.", "crystal": "The bulk crystal is MgCl₂ in the space group R-3m, relaxed in r²SCAN+rVV10, with a 7×7×7 mesh of k-points."}, "known_errors": ["This sort missed our check against the temperatures at which chlorosilanes and TiCl₄ begin to etch fluoride powders, which tests only an order. Over 17 cases, the energy of an atom's whole removal from one flat face in r²SCAN+rVV10 put 28 of 38 like pairs (74%) in the measured order, where the mark was 75% and chance gives 50%. Those cases rest on seven slabs, and no other ligand or sort of surface was tested.", "A search with twice the effort and another seed led DFT to a form of one of the changed surfaces over 0.1 eV lower in 11 of 46 repeated cases (by up to 1.33 eV). Those repeats were made without any deeper search. On halides, slabs with 1.5 to 2.1 times the atoms changed 12 cases' energies by 0.076 eV on average (2.1% of their mean size), and by at most 0.22. VASP, on the same structures and where it found the same total moments, changed 26 cases' energies by 0.035 eV on average (1.3% of their mean size), and by at most 0.18. A finer k-mesh changed 24 cases' energies by 0.007 eV on average (0.2% of their mean size), and by at most 0.08.", "With two or more ligands on the atom, one search alone can miss a far lower form. ", "Molecules and crystals passed our check of the changes between like cases, against measured or tabulated enthalpies, which include the vibrations that these energies lack. r²SCAN+rVV10's mean errors, with their shares of the enthalpies' mean size, were 0.17 eV (5%) for 19 sublimations of halides, 0.10 eV (9%) for 13 gaseous dimers and adducts, 0.31 eV (33%) for 9 gas reactions that each exchange two to four F for Cl (half of it from InF₃ alone) and 0.33 eV (35%) for 4 reactions that form gaseous acetylacetonates. In the first two groups its values mostly lie above the enthalpies. On r²SCAN+rVV10's structures the four shares were 4, 8, 50 and 52% in HSE06-D3(BJ); 11, 10, 39 and 46% in rev-vdW-DF2; 43, 42, 41 and 53% in RPBE; 4, 5, 35 and 24% in ωB97M-V.", "Energies are electronic ones, extrapolated to no smearing, with no zero-point, thermal or entropy terms and no spin–orbit coupling. They hold for this slab and coverage, and the slab's size wasn't varied for this case.", "These are differences between minima. No barrier was calculated, nor any decomposition of the ligands, and each gas is the one written molecule, though some would condense or form larger ones."], "values": [{"quantity": "energy to take up the last ligand from its acid", "definition": "[the starting surface] + Hhfac → [the surface with 1 hfac on its Mg atom and 1 Cl fewer] + HCl", "eV": {"r²SCAN+rVV10": 0.01, "HSE06-D3(BJ)": 0.16, "rev-vdW-DF2": 0.08, "RPBE": 0.55, "ωB97M-V": -0.02, "r²SCAN+rVV10 in VASP": -0.01}, "agreement": "The 4 methods with dispersion lie on both sides of zero, and span 0.18 eV."}, {"quantity": "energy for the atom to leave with its ligands", "definition": "[the surface with 1 hfac on its Mg atom and 1 Cl fewer] → [the surface without its Mg atom and 2 Cl] + MgCl(hfac)", "eV": {"r²SCAN+rVV10": 2.67, "HSE06-D3(BJ)": 2.66, "rev-vdW-DF2": 2.34, "RPBE": 0.89, "ωB97M-V": 2.72, "r²SCAN+rVV10 in VASP": 2.68}, "agreement": "The 4 methods with dispersion agree on the sign, and span 0.38 eV, or 14% of r²SCAN+rVV10's value. RPBE, without dispersion, has the same sign as r²SCAN+rVV10."}, {"quantity": "energy for the atom to leave as its plain halide", "definition": "[the starting surface] → [the surface without its Mg atom and 2 Cl] + MgCl₂", "eV": {"r²SCAN+rVV10": 3.39, "HSE06-D3(BJ)": 3.48, "rev-vdW-DF2": 3.07, "RPBE": 1.98, "ωB97M-V": 3.39, "r²SCAN+rVV10 in VASP": 3.4}, "agreement": "The 4 methods with dispersion agree on the sign, and span 0.41 eV, or 12% of r²SCAN+rVV10's value. RPBE, without dispersion, has the same sign as r²SCAN+rVV10."}, {"quantity": "energy of the whole removal from this site", "definition": "[the starting surface] + Hhfac → [the surface without its Mg atom and 2 Cl] + MgCl(hfac) + HCl", "eV": {"r²SCAN+rVV10": 2.68, "HSE06-D3(BJ)": 2.82, "rev-vdW-DF2": 2.42, "RPBE": 1.44, "ωB97M-V": 2.69, "r²SCAN+rVV10 in VASP": 2.67}, "agreement": "The 4 methods with dispersion agree on the sign, and span 0.40 eV, or 15% of r²SCAN+rVV10's value. RPBE, without dispersion, has the same sign as r²SCAN+rVV10."}, {"quantity": "energy of the whole removal from the bulk crystal", "definition": "[one Mg atom's share of the bulk crystal] + Hhfac → MgCl(hfac) + HCl", "eV": {"r²SCAN+rVV10": 2.0, "HSE06-D3(BJ)": 2.12, "rev-vdW-DF2": 1.77, "RPBE": 0.98, "ωB97M-V": 2.0}, "agreement": "The 4 methods with dispersion agree on the sign, and span 0.35 eV, or 18% of r²SCAN+rVV10's value. RPBE, without dispersion, has the same sign as r²SCAN+rVV10."}], "states": {"about": "All of these are r²SCAN+rVV10's, unless a key names another method. An atom's number is its place in the cell, and a bonded neighbour is any atom within about 1.3 times the sum of the covalent radii. A slab's gap and edges are those of the whole thin slab at its k-points, surface states and underside included, so they aren't the material's own. Where a molecule has no bound empty level, its LUMO is a state of its box. The dipole is the whole cell's, and is positive where its positive end is on top. Numbers differ from state to state. Positions are those of the reacting atom, its ligands and their bonded neighbours, or of the atoms around a vacancy, with the vacuum along +z.", "each": [{"state": "the starting surface", "formula": "Mg₂₄Cl₄₈", "bonded_neighbours_Å": {"Mg24": "Cl66 2.39, Cl61 2.39, Cl48 2.44, Cl58 2.56, Cl59 2.56"}, "bonds_that_tie_it_to_the_surface_Å": {"Mg24": [2.39, 2.39, 2.44, 2.56, 2.56]}, "bader_charges_e": {"Mg24": 1.74}, "gap_eV": {"r²SCAN+rVV10": 6.11, "HSE06-D3(BJ)": 6.69}, "band_edges_from_the_vacuum_eV": {"r²SCAN+rVV10": {"highest_filled": -7.84, "lowest_empty": -1.73}, "HSE06-D3(BJ)": {"highest_filled": -8.43, "lowest_empty": -1.74}}, "dipole_e_Å": 0.01, "positions_Å": "Mg24 9.83 1.74 13.87; Cl48 9.98 1.96 11.45; Cl58 9.31 4.24 13.98; Cl59 12.34 2.24 13.98; Cl61 10.53 -0.49 14.39; Cl66 7.51 1.51 14.39"}, {"state": "the surface with 1 hfac on its Mg atom and 1 Cl fewer", "formula": "Mg₂₄C₅HO₂Cl₄₇F₆", "other_starts_relaxed_by_dft_lie_higher_by_eV": [0.01, 0.01, 0.14], "bonded_neighbours_Å": {"Mg24": "O84 2.13, Cl61 2.39, Cl48 2.44, Cl58 2.49, Cl59 2.58"}, "bonds_that_tie_it_to_the_surface_Å": {"Mg24": [2.39, 2.44, 2.49, 2.58]}, "ligands'_bonds_to_metal_atoms_Å": ["hfac: O72–Mg23 2.00, O84–Mg23 2.22, O84–Mg24 2.13"], "rise_from_its_starting_place_Å": 0.14, "bader_charges_e": {"Mg24": 1.75, "O72": -1.25, "O84": -1.35, "sum over the ligands": -0.94}, "gap_eV": {"r²SCAN+rVV10": 3.47, "HSE06-D3(BJ)": 4.33}, "band_edges_from_the_vacuum_eV": {"r²SCAN+rVV10": {"highest_filled": -7.6, "lowest_empty": -4.13}, "HSE06-D3(BJ)": {"highest_filled": -8.1, "lowest_empty": -3.77}}, "dipole_e_Å": 0.02, "positions_Å": "Mg23 7.08 4.07 14.30; Mg24 9.89 1.94 14.01; Cl48 9.97 1.99 11.57; Cl58 9.56 4.40 14.00; Cl59 12.44 2.35 13.99; Cl61 10.61 -0.29 14.48; O72 7.15 4.44 16.27; C73 6.85 3.61 17.14; C74 6.45 4.21 18.50; F75 5.56 5.20 18.33; F76 7.53 4.71 19.10; F77 5.90 3.30 19.32; C78 6.87 2.20 17.01; C79 7.44 1.56 15.93; C80 7.54 0.04 16.05; F81 7.73 -0.52 14.86; F82 6.42 -0.48 16.59; F83 8.56 -0.30 16.86; O84 7.95 2.11 14.88; H85 6.50 1.60 17.82"}, {"state": "Hhfac", "formula": "C₅H₂O₂F₆", "bonded_neighbours_Å": {"H1": "O14 1.01"}, "bader_charges_e": {"H1": 0.65, "O14": -1.16}}, {"state": "HCl", "formula": "HCl", "bonded_neighbours_Å": {"H1": "Cl2 1.28"}, "bader_charges_e": {"H1": 0.29, "Cl2": -0.29}}, {"state": "the surface without its Mg atom and 2 Cl", "formula": "Mg₂₃Cl₄₆", "bonded_neighbours_Å": {"Cl46": "Mg20 2.39, Mg17 2.39", "Cl63": "Mg23 2.30, Mg17 2.50", "Cl57": "Mg15 2.29, Mg20 2.50", "Mg17": "Cl46 2.39, Cl63 2.50, Cl49 2.51, Cl56 2.58, Cl44 2.59, Cl32 2.61", "Mg23": "Cl63 2.30, Cl62 2.34, Cl56 2.39, Cl54 2.40", "Mg15": "Cl57 2.29, Cl59 2.34, Cl47 2.39, Cl58 2.40", "Cl56": "Mg23 2.39, Mg14 2.50, Mg17 2.58", "Mg14": "Cl44 2.46, Cl31 2.47, Cl40 2.47, Cl56 2.50, Cl41 2.53, Cl54 2.54"}, "gap_eV": {"r²SCAN+rVV10": 5.61, "HSE06-D3(BJ)": 6.21}, "dipole_e_Å": 0.23, "positions_Å": "Mg14 6.40 6.47 11.41; Mg15 13.34 -0.01 13.90; Mg17 9.42 4.27 11.63; Mg23 6.79 4.21 13.86; Cl46 9.98 1.95 11.47; Cl56 6.86 4.01 11.48; Cl57 12.39 2.07 14.11; Cl63 9.07 4.16 14.10"}, {"state": "MgCl(hfac)", "formula": "MgC₅HO₂ClF₆", "bonded_neighbours_Å": {"Mg1": "O3 1.94, O15 1.94, Cl2 2.18"}, "bader_charges_e": {"Mg1": 1.75, "Cl2": -0.86, "O3": -1.29, "O15": -1.29}, "homo_lumo_gap_eV": {"r²SCAN+rVV10": 3.21, "HSE06-D3(BJ)": 4.21}, "positions_Å": "Mg1 7.67 10.84 9.40; Cl2 6.26 12.50 9.33; O3 9.13 10.25 8.27; C4 9.86 9.24 8.46; C5 10.94 9.06 7.38; F6 10.36 8.94 6.18; F7 11.75 10.12 7.36; F8 11.69 7.97 7.58; C9 9.79 8.33 9.51; C10 8.83 8.46 10.51; C11 8.79 7.42 11.65; F12 8.96 8.03 12.83; F13 9.74 6.48 11.52; F14 7.60 6.81 11.67; O15 7.95 9.36 10.62; H16 10.48 7.51 9.54"}, {"state": "MgCl₂", "formula": "MgCl₂", "bonded_neighbours_Å": {"Mg1": "Cl3 2.17, Cl2 2.17"}, "bader_charges_e": {"Mg1": 1.7, "Cl3": -0.85}}]}, "run_times": ["r²SCAN+rVV10 relaxation in our DFT code, with the learned potential PET-MAD choosing the steps, 7 runs (69 to 85 atoms): 32 to 106 s each on 16 vCPUs (AMD EPYC, Intel Xeon).", "r²SCAN+rVV10 single point in our DFT code, with a search for lower electronic states, 7 runs (69 to 85 atoms): 41 to 144 s each on 16 vCPUs (AMD EPYC, Intel Xeon).", "search for low forms with the learned potential PET-MAD and D3(BJ), 5 runs (69 to 85 atoms): 631 to 1,214 s each on 16 vCPUs (AMD EPYC, Intel Xeon).", "search for low forms with the learned potential PET-MAD and D3(BJ) (72 atoms): 711 s on 32 vCPUs (AMD EPYC).", "rev-vdW-DF2 single point in our DFT code, with a search for lower electronic states, 4 runs (69 to 85 atoms): 30 to 60 s each on 16 vCPUs (AMD EPYC, Intel Xeon).", "RPBE single point in our DFT code, with a search for lower electronic states, 4 runs (69 to 85 atoms): 20 to 71 s each on 16 vCPUs (AMD EPYC).", "HSE06-D3(BJ) single point in our DFT code, with a search for lower electronic states, 4 runs (69 to 85 atoms): 12 to 17 s each on one H200.", "ωB97M-V single point in our DFT code, with a search for lower electronic states, 4 runs (69 to 85 atoms): 26 to 41 s each on one H200.", "search for a molecule's low forms with the learned potential OrbMol-v2, 4 runs (2 to 16 atoms): 8 to 88 s each on 8 vCPUs (AMD EPYC).", "r²SCAN+rVV10 relaxation of a molecule in our DFT code, with the learned potential OrbMol-v2 choosing the steps, 4 runs (2 to 16 atoms): 13 to 71 s each on 16 vCPUs (AMD EPYC, Intel Xeon).", "r²SCAN+rVV10 single point of a molecule in our DFT code, with a search for lower electronic states, 2 runs (15 to 16 atoms): 29 to 98 s each on 16 vCPUs (AMD EPYC, Intel Xeon).", "rev-vdW-DF2 single point of a molecule in our DFT code, with a search for lower electronic states, 2 runs (15 to 16 atoms): 20 to 48 s each on 16 vCPUs (AMD EPYC, Intel Xeon).", "RPBE single point of a molecule in our DFT code, with a search for lower electronic states, 2 runs (15 to 16 atoms): 13 to 16 s each on 16 vCPUs (AMD EPYC).", "HSE06-D3(BJ) single point of a molecule in our DFT code, with a search for lower electronic states, 2 runs (15 to 16 atoms): 16 to 19 s each on one H200.", "ωB97M-V single point of a molecule in our DFT code, with a search for lower electronic states, 2 runs (15 to 16 atoms): 22 to 31 s each on one H200.", "r²SCAN+rVV10 single point of a molecule in our DFT code, with a search for lower electronic states, 2 runs (2 to 3 atoms): 36 to 37 s each on 8 vCPUs (AMD EPYC).", "rev-vdW-DF2 single point of a molecule in our DFT code, with a search for lower electronic states, 2 runs (2 to 3 atoms): 21 to 24 s each on 8 vCPUs (AMD EPYC).", "RPBE single point of a molecule in our DFT code, with a search for lower electronic states, 2 runs (2 to 3 atoms): 9 to 12 s each on 8 vCPUs (AMD EPYC).", "HSE06-D3(BJ) single point of a molecule in our DFT code, with a search for lower electronic states, 2 runs (2 to 3 atoms): 17 to 25 s each on 8 vCPUs (AMD EPYC).", "ωB97M-V single point of a molecule in our DFT code, with a search for lower electronic states, 2 runs (2 to 3 atoms): 52 to 60 s each on 8 vCPUs (AMD EPYC).", "r²SCAN+rVV10 single point of the bulk crystal in our DFT code, with a search for lower electronic states (3 atoms): 4 s on 16 vCPUs (AMD EPYC).", "rev-vdW-DF2 single point of the bulk crystal in our DFT code, with a search for lower electronic states (3 atoms): 4 s on 16 vCPUs (AMD EPYC).", "RPBE single point of the bulk crystal in our DFT code, with a search for lower electronic states (3 atoms): 4 s on 16 vCPUs (AMD EPYC).", "HSE06-D3(BJ) single point of the bulk crystal in our DFT code, with a search for lower electronic states (3 atoms): 69 s on 16 vCPUs (AMD EPYC).", "ωB97M-V single point of the bulk crystal in our DFT code, with a search for lower electronic states (3 atoms): 16 s on one H200."]}